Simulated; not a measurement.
{"formula": "TaRuRhGa", "space_group": "I-4m2", "property": "Bader charges", "method": {"name": "r²SCAN, with Bader's analysis of the density", "program": "our DFT code", "known_error": "In our tests on over 100 crystals, our DFT code's and VASP's mean charges of an element differed by 0.01 e in the median, and by about 0.3 e at most, in perchlorates, where our DFT code's match a calculation with all the electrons."}, "notes": ["A Bader charge is not an oxidation state: in a salt it's usually smaller, and in an alloy it also counts how the atoms share the space.", "Our own script averages the atoms' charges, and gives any maximum of the density on a bond between two like atoms of a non-metal or metalloid to those atoms.", "Electrons between the atoms, as in an electride, count as an atom's unless the density has a maximum there.", "The values leave out spin–orbit coupling."], "structure": {"cell": {"a": 4.151, "c": 6.814}, "sites": [["Ta", "2a", 0, 0, 0], ["Ru", "2c", 0, 0.5, 0.25], ["Rh", "2d", 0, 0.5, 0.75], ["Ga", "2b", 0, 0, 0.5]], "relaxed_in": "r²SCAN", "starting_structure": "a calculated one from the Alexandria database"}, "values": {"mean_charges_e": {"Ta": 1.45, "Ru": -0.85, "Rh": -0.92, "Ga": 0.32}, "mean_basin_volumes_Å3": {"Ta": 12.7, "Ru": 17.1, "Rh": 16.9, "Ga": 12.1}}, "ground_state": {"method": "r²SCAN", "program": "our DFT code", "energy_above_hull_meV_per_atom": 55, "magnetic_order": "none"}, "run_times": {"this_property": ["Our DFT code, r²SCAN single point with Bader charges (4 atoms, 3,888 k-points): 27 s on 4 vCPUs (AMD EPYC)."]}}